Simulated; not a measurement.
{"formula": "Ca3YS4", "space_group": "Pmmm", "property": "optical response and colour of a metal", "method": {"name": "r²SCAN", "program": "dft", "known_error": "In our tests on 21 metals, its reflectance near 633 nm missed the measured one by 4 percentage points in the median, but by 19 to 28 in copper, TiN and AuAl₂, and in an earlier test by 38 in VN."}, "notes": ["The spectrum is that of independent particles, without local fields or spin–orbit coupling. The free electrons' damping isn't calculated, but taken as 0.1 eV. The transitions between bands are smeared by 0.1 eV, and their lifetimes, which would smooth peaks and dips, are left out.", "A reflectance is a flat surface's at normal incidence, and the colour is that of its mirror reflection in daylight. They and ε are means over polarisations. The film is free-standing and has that mean ε, and the sunlight is AM1.5G. The sphere is far smaller than the wavelength, and a value for a range is a mean over photon energy. The dip is the lowest clear local minimum from 390 to 750 nm, and its place is only rough.", "The lowest plasmon is taken as the first energy at which ε₁ rises through zero with an ε₂ under 2, or under 5 if that zero is sharp. The strongest peak of energy loss can lie far higher."], "structure": {"cell": {"a": 3.971, "b": 5.628, "c": 8.003}, "sites": [["Ca", "1a", 0, 0, 0], ["Ca", "2t", 0.5, 0.5, 0.2487], ["Y", "1c", 0, 0, 0.5], ["S", "1e", 0, 0.5, 0], ["S", "1g", 0, 0.5, 0.5], ["S", "2s", 0.5, 0, 0.2559]], "relaxed_in": "r²SCAN", "starting_structure": "a calculated one, made by putting other elements into a structure from the Materials Project or the Crystallography Open Database and relaxing it with the learned potential PET-OMat"}, "values": {"unscreened_plasma_energy_of_free_electrons_eV": 3.32, "least_unscreened_plasma_energy_over_polarisations_eV": 2.95, "polarisation_of_plasmon_and_onset": "along a", "lowest_plasmon_eV": 1.69, "interband_onset_eV": null, "width_of_clear_window_above_plasmon_eV": 2.27, "reflectance_percent": {"450 nm": 10, "550 nm": 6, "633 nm": 3, "650 nm": 2}, "permittivity_at_633_nm": {"ε1": 1.6, "ε2": 0.56}, "dip_in_reflectance": {"wavelength_nm": 650, "reflectance_percent": 2}, "interband_ε2": {"0.5 eV": 0.22, "0.75 eV": 4.1, "1 eV": 3.9, "1.25 eV": 2.0, "1.5 eV": 1.1, "2 eV": 0.39, "3 eV": 0.14, "5 eV": 4.2}, "colour_CIELAB": {"L*": 29, "a*": -4, "b*": -16, "C*": 17}, "sunlight_absorbed_by_an_opaque_piece_percent": 68, "daylight_through_a_10_nm_film_percent": 94, "width_of_hyperbolic_range_eV": 0.0, "absorption_of_a_small_sphere_in_water_um2_per_um3": {"400 to 700 nm": 2.7, "700 to 1350 nm": 29}, "mean_interband_ε2_from_800_to_2500_nm": 2.5}, "ground_state": {"method": "r²SCAN", "program": "dft", "energy_above_hull_meV_per_atom": 17, "magnetic_order": "none"}, "notes_on_the_results": {"notes": ["The free electrons' plasma energy is 3.32 eV (3.6 along a, 3.4 along b and 3.0 along c). The plasmon is given for light polarised along a, where the crystal conducts best. With the transitions between bands, the lowest plasmon lies at 1.69 eV, where that polarisation's ε₁ rises through zero and ε₂, with the free electrons' part, is 0.65. By axis, the lowest plasmons are: 1.69 eV along a, 1.64 eV along b and 1.65 eV along c.", "Up to 8 eV, the mean ε₂ of the transitions between bands has local peaks of 4.3 at 0.9 eV and 6.9 at 6.8 eV. For light polarised along a, the ε₂ of the transitions between bands is already over 1 at 0.3 eV, the lowest energy that is looked at, so no onset is given. But it falls under 1 higher up. Counting only energies below 5 eV, it stays there longest from 1.28 eV, and that stretch ends at 3.96 eV. It stays under 1 from the plasmon up to 3.96 eV, which is a clear window of 2.27 eV.", "At 633 nm, depending on the polarisation, it reflects 1% along a, 2% along b and 4% along c, a contrast of 3 points.", "Between 0.5 and 5 eV, a small sphere of it in water absorbs with its most prominent peak at 1.32 eV, where its cross-section for each volume is 67 μm² per μm³ and ε is −3.2 + 1.4i for the polarisation that absorbs most. The sphere's plasmon needs ε₁ near −3.5 and a small ε₂.", "From 1.64 eV to 1.69 eV, ε₁ is negative for one polarisation and positive for another. But to count as hyperbolic it has to be larger in size than ε₂ in both, and no such range is 0.05 eV wide. Within that stretch it comes nearest at 1.67 eV, where ε is −0.15 + 0.68i along a, 0.20 + 0.62i along b and 0.12 + 1.6i along c."]}, "run_times": {"this_property": ["r²SCAN single point with independent-particle optics (8 atoms, 320 k-points, 160-point k-mesh for the optics, 105 bands, k·p interpolation between the k-points): 85 s on 4 vCPUs (AMD EPYC)."]}}